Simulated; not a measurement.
{"material": "amorphous As₂₂Ge₁₂Te₆₆", "family": "selector and phase-change alloys", "design": {"base": "Te", "second": "Ge", "second_percent": 12, "third": "As", "third_percent": 22, "fourth": null, "fourth_percent": 0}, "nominal_atomic_percent": {"As": 22.0, "Ge": 12.0, "Te": 66.0}, "method": "One cell of this glass, which learned potentials quenched from the melt and DFT then relaxed. One cell's values scatter about the glass's. The melts were cooled under a load, which was chosen to bring six trial glasses near their measured densities. So fast a quench leaves more disorder than a real glass has, and the composition may really crystallise or unmix. VASP then calculated the cells in r²SCAN+rVV10 at one k-point, without spin. A cell counts as relaxed if no force is over 0.15 eV/Å. A learned potential proposes how the ions follow a strain or a field, and directions in which it slides are pinned. That can leave one cell's modulus a fifth too high. The moduli are Voigt's averages, an upper bound. Neighbours are counted within 0.4 Å of the sum of their covalent radii but not across four-membered rings, and their means are over the atoms. The mean bond length averages each kind of bond's median. The formation energy is from the elements' crystals and molecules, whose runs had their own cutoff and k-meshes, with no correction. The electrons' responses are plain r²SCAN's. The spectrum is of independent electrons on a finer mesh, with the empty bands raised by HSE06's shift. Tauc's line is fitted where α is 100,000 to 400,000 per cm. The index is at 1550 nm, from that spectrum alone. The index leaves out the defects' absorption, below the Tauc gap or under 0.25 eV in r²SCAN. A nearly gapless cell's index can be a fifth from the others'.", "check_against_measurements": {"summary": "Against measurements on chalcogenide films and glasses, this method's mean error, and its root-mean-square error in a change, were: density 3% low and 4% (32 cases, and 1 with no value); Young's modulus 14% low and 20% (32 cases); index 7% high and 11% (18 cases); dielectric constant κ 4% high and 24% (8 cases, and 2 with no value); Tauc gap 22% low and 29% (27 cases). Over amorphous materials of all sorts, they were 1% high and 2% for 50 bond lengths, and 1% high and 13% for 53 coordination numbers. Between like materials the Tauc gap did no better than predicting no change. There were too few cases to judge dielectric constant κ. No formation energy or thermal conductivity was compared.", "properties": {"density": {"bar": "met", "least_change_taken_as_resolved": "10%"}, "Young's modulus": {"bar": "missed, with an error in a change of 20%, against a bar of 13% and 44% for predicting no change", "least_change_taken_as_resolved": "22%"}, "refractive index": {"bar": "missed, with an error in a change of 11%, against a bar of 3.5% and 22% for predicting no change", "least_change_taken_as_resolved": "13%"}, "mean bond length": {"bar": "missed, with an error in a change of 2.7% among films, against a bar of 2% and 22% for predicting no change", "least_change_taken_as_resolved": "4%"}, "mean coordination number": {"bar": "missed, with an error in a change of 13% (15% among films), against a bar of 10% and 69% for predicting no change", "least_change_taken_as_resolved": "17%"}}, "failed": {"Tauc gap, between like materials": "an error in a change of 29%, against a bar of 9% and 24% for predicting no change"}}, "atoms_in_the_cell": {"As": 22, "Ge": 12, "Te": 66}, "density_g_per_cm3": 5.452, "youngs_modulus_gpa": 22.605, "mean_coordination": 2.56, "mean_bond_length_angstrom": 2.672, "formation_energy_ev_per_atom": 0.084, "refractive_index": 4.609, "tauc_gap_ev": 0.575, "bulk_modulus_gpa": 18.171, "shear_modulus_gpa": 8.744, "hse06_gap_between_levels_at_gamma_ev": 0.973, "failures": ["It gave no response to a field. The electrons didn't reach self-consistency."], "structure_from_the_learned_potential": {"cubic_cell_side_angstrom": 14.913, "positions_angstrom": {"As": [[9.847, 7.927, 8.163], [10.804, 1.554, 0.177], [12.468, 3.808, 6.956], [13.056, 4.185, 10.133], [14.307, 9.131, 14.319], [9.405, 2.354, 5.664], [10.533, 3.446, 13.447], [10.773, 2.207, 7.715], [12.261, 9.028, 4.097], [5.813, 3.189, 13.9], [2.652, 0.742, 1.369], [14.798, 14.17, 9.079], [12.13, 7.56, 2.101], [4.286, 4.193, 0.641], [11.045, 1.476, 4.026], [14.401, 2.255, 6.76], [11.062, 1.884, 11.603], [3.2, 11.496, 5.922], [0.172, 13.403, 5.586], [12.542, 4.618, 14.338], [3.54, 5.432, 7.656], [6.041, 5.401, 7.39]], "Ge": [[7.554, 10.315, 9.601], [6.099, 1.347, 6.785], [2.831, 9.839, 13.917], [6.906, 7.135, 5.793], [12.793, 13.735, 10.511], [13.747, 12.458, 3.722], [12.223, 8.494, 7.68], [8.972, 13.558, 11.294], [6.663, 6.649, 13.696], [4.801, 12.24, 11.423], [6.104, 9.462, 6.427], [8.123, 7.806, 2.245]], "Te": [[10.03, 6.02, 2.391], [13.829, 8.197, 9.728], [2.923, 8.519, 1.294], [12.837, 11.219, 11.188], [11.196, 12.552, 4.371], [0.216, 1.861, 9.298], [12.502, 3.642, 4.307], [0.164, 5.815, 2.818], [7.623, 4.697, 0.185], [3.118, 3.471, 11.321], [14.29, 4.787, 12.386], [3.429, 1.807, 9.135], [6.103, 6.612, 3.377], [7.569, 6.699, 11.269], [4.59, 10.5, 2.472], [4.103, 6.1, 13.64], [2.783, 2.521, 4.93], [0.894, 1.059, 3.348], [8.149, 0.057, 5.839], [2.046, 2.932, 14.891], [3.962, 5.869, 10.219], [5.106, 9.847, 12.581], [10.998, 5.801, 10.154], [13.829, 11.799, 13.734], [13.022, 0.016, 6.341], [6.06, 3.651, 5.45], [10.638, 13.067, 1.682], [4.783, 12.761, 0.241], [11.156, 9.445, 0.564], [0.802, 6.456, 0.208], [9.206, 11.983, 13.245], [14.512, 10.024, 3.175], [6.299, 1.748, 9.332], [2.596, 5.29, 3.958], [10.517, 13.939, 9.234], [9.232, 3.825, 9.248], [12.133, 8.16, 13.237], [7.172, 8.887, 0.074], [8.634, 1.001, 12.33], [13.915, 14.004, 1.667], [2.649, 12.266, 3.456], [13.358, 7.25, 5.699], [1.362, 13.687, 11.164], [2.46, 7.859, 7.645], [8.057, 11.943, 2.093], [3.539, 8.887, 5.252], [12.886, 0.275, 12.686], [9.322, 2.335, 2.212], [5.313, 9.12, 8.952], [5.046, 14.411, 12.892], [4.772, 1.646, 2.664], [8.929, 10.382, 7.379], [9.527, 6.726, 5.838], [6.869, 12.849, 9.764], [3.955, 14.863, 6.318], [2.832, 11.795, 9.759], [6.425, 1.075, 0.415], [5.743, 12.128, 5.962], [8.78, 9.862, 3.734], [2.061, 12.258, 14.504], [0.084, 11.285, 7.2], [14.825, 5.759, 8.865], [13.221, 2.459, 0.826], [12.211, 11.115, 7.435], [1.161, 8.558, 12.432], [8.71, 9.393, 11.775]]}}, "structure_relaxed_by_dft": {"cubic_cell_side_angstrom": 14.936, "positions_angstrom": {"As": [[9.894, 7.972, 8.24], [10.844, 1.629, 14.874], [12.382, 3.965, 6.65], [13.117, 4.139, 10.163], [14.384, 8.923, 14.203], [9.667, 1.978, 5.612], [10.557, 3.597, 13.336], [10.976, 2.254, 7.742], [12.216, 9.139, 3.876], [6.087, 2.896, 14.358], [2.615, 0.504, 1.563], [14.853, 14.344, 9.006], [12.084, 7.548, 1.963], [4.293, 3.953, 0.778], [11.432, 0.949, 4.156], [14.377, 2.473, 6.438], [11.087, 2.004, 11.481], [3.172, 11.401, 6.029], [0.113, 13.485, 5.264], [12.571, 4.781, 14.273], [3.638, 5.336, 7.731], [6.131, 5.183, 7.49]], "Ge": [[7.443, 10.294, 9.874], [6.251, 1.211, 6.83], [2.767, 9.971, 13.922], [6.933, 7.07, 6.016], [12.84, 13.854, 10.444], [13.555, 12.616, 3.468], [12.267, 8.532, 7.606], [9.072, 13.66, 11.504], [6.667, 6.614, 13.94], [4.805, 12.521, 11.518], [6.253, 9.481, 6.591], [7.989, 7.799, 2.42]], "Te": [[9.971, 6.057, 2.519], [14.049, 8.124, 9.496], [2.708, 8.627, 1.27], [13.122, 11.297, 11.032], [11.046, 12.726, 4.242], [0.35, 2.024, 8.921], [12.252, 3.511, 4.015], [0.01, 5.515, 2.667], [7.8, 4.689, 0.357], [3.305, 3.44, 11.378], [14.386, 4.833, 12.356], [3.589, 1.809, 9.135], [6.047, 6.513, 3.613], [7.529, 6.842, 11.465], [4.446, 10.683, 2.379], [4.16, 5.904, 13.786], [2.635, 2.484, 4.958], [0.585, 1.098, 3.248], [8.245, 14.72, 5.931], [2.308, 2.506, 14.745], [4.056, 5.904, 10.282], [5.139, 10.182, 12.745], [11.04, 5.768, 10.077], [13.853, 11.65, 13.708], [13.06, 0.125, 6.295], [6.324, 3.486, 5.469], [10.181, 12.981, 1.428], [4.655, 13.192, 0.209], [11.004, 9.226, 0.263], [0.916, 6.364, 0.172], [9.924, 12.184, 13.386], [14.402, 10.206, 2.903], [6.439, 1.639, 9.409], [2.047, 5.234, 4.464], [10.495, 13.994, 9.284], [9.264, 3.813, 9.092], [12.23, 7.973, 13.05], [6.996, 8.9, 0.282], [8.674, 1.171, 12.297], [13.805, 14.311, 1.512], [2.655, 12.46, 3.67], [13.312, 7.365, 5.497], [1.258, 14.089, 11.243], [2.617, 7.778, 7.546], [7.747, 11.92, 2.299], [3.693, 8.929, 5.106], [12.936, 0.418, 12.583], [9.369, 2.233, 2.117], [5.214, 9.123, 9.072], [4.734, 14.771, 12.854], [4.55, 1.631, 3.018], [8.807, 10.382, 7.597], [9.557, 6.823, 5.886], [6.932, 12.928, 9.934], [4.01, 14.788, 6.542], [2.705, 12.03, 10.063], [7.058, 0.937, 0.992], [5.654, 12.188, 6.221], [8.685, 9.845, 3.893], [1.799, 12.356, 14.433], [0.012, 11.449, 7.026], [14.914, 5.611, 8.79], [13.15, 2.624, 0.792], [12.237, 11.16, 7.513], [1.277, 8.546, 12.336], [8.963, 9.206, 11.746]]}}, "run_times": ["melt and quench on a learned NEP in LAMMPS, and an anneal on PET-MAD-S 1.6, 6 runs (100 atoms): 917 to 946 s each on 4 vCPUs (AMD EPYC).", "r²SCAN+rVV10 relaxation in VASP, 6 runs (100 atoms): 1,250 to 2,524 s each on 16 vCPUs (AMD EPYC, Intel Xeon).", "r²SCAN response to a field in VASP, with no result, 3 runs: 172 to 4,742 s each on 16 vCPUs (AMD EPYC, Intel Xeon).", "r²SCAN+rVV10 elastic constants in VASP, 6 runs (100 atoms): 764 to 1,719 s each on 16 vCPUs (AMD EPYC, Intel Xeon).", "HSE06 levels in VASP, 4 runs (100 atoms): 144 to 234 s each on 16 vCPUs (AMD EPYC).", "r²SCAN optical spectrum in VASP, 4 runs (100 atoms): 522 to 1,032 s each on 16 vCPUs (AMD EPYC, Intel Xeon).", "r²SCAN response to a field in VASP (100 atoms): 4,067 s on 16 vCPUs (Intel Xeon).", "r²SCAN+rVV10 force constants in VASP (100 atoms): 803 s on 16 vCPUs (AMD EPYC)."]}